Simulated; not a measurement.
{"material": "amorphous C₂₉N₂₅H₂₃Si₂₃ at 2.001 g/cm³", "nominal_atomic_percent": {"C": 29.0, "H": 23.0, "N": 25.0, "Si": 23.0}, "how_its_cells_were_made": "Learned potentials (NEPs) cooled 6 melts of about 119 atoms (starting temperature 3400 to 4000 K) at 7.4 to 35 K/ps, at the stated density. Of several coolings of each, the amorphous one of lowest energy was annealed by the learned potential PET-MAD. The amorphous ones were 6 from NEP89. VASP, in r²SCAN+rVV10 without spin, then relaxed each glass's atoms at 0 K. Springs hindered gas molecules from forming while it was hot. The density is an input. So fast a quench leaves far more dangling bonds than a real film has, and the composition may really crystallise or unmix.", "cell": "Number 2 of 5. One cell's values scatter about the glass's.", "atoms_in_the_cell": {"C": 34, "H": 27, "N": 29, "Si": 27}, "structure": {"method": "A learned potential's quench, last relaxed in r²SCAN+rVV10 by our DFT code.", "cubic_cell_side_angstrom": 10.991, "positions_angstrom": {"C": [[8.63, 7.82, 9.69], [3.09, 3.78, 10.96], [8.52, 6.23, 9.43], [4.93, 1.06, 7.68], [8.58, 3.13, 0.09], [2.35, 2.86, 10.37], [8.5, 8.23, 0.17], [9.28, 5.66, 8.11], [10.4, 4.66, 8.35], [3.47, 1.88, 5.84], [0.44, 4.54, 7.22], [2.86, 8.9, 8.87], [4.81, 9.64, 1.52], [9.33, 4.03, 10.39], [6.19, 10.08, 4.3], [7.2, 9.03, 4.68], [9.21, 5.51, 10.61], [5.35, 7.12, 2.9], [4.51, 2.09, 6.68], [8.81, 8.89, 8.85], [8.52, 9.77, 0.39], [3.7, 0.06, 7.95], [3.03, 2.7, 4.63], [1.74, 1.84, 9.78], [2.63, 9.66, 10.11], [10.72, 8.98, 3.72], [10.29, 3.7, 9.34], [7.24, 7.61, 0.84], [1.64, 2.66, 4.62], [10.0, 9.71, 6.77], [4.58, 8.52, 2.58], [3.68, 9.51, 7.93], [8.52, 10.22, 1.65], [9.38, 8.73, 7.52]], "H": [[0.84, 7.13, 9.1], [2.36, 9.35, 6.39], [8.65, 5.69, 0.53], [2.9, 0.95, 5.85], [7.52, 6.8, 1.53], [10.46, 10.0, 3.41], [6.23, 2.94, 3.95], [9.39, 7.83, 0.68], [2.3, 9.4, 4.73], [1.36, 5.68, 3.97], [7.36, 9.18, 7.09], [0.58, 8.65, 3.11], [4.48, 8.96, 3.57], [9.88, 8.32, 3.48], [8.03, 9.49, 5.22], [2.94, 0.3, 7.21], [1.86, 9.33, 10.81], [1.32, 4.01, 7.62], [10.22, 5.91, 10.73], [5.27, 10.11, 4.89], [3.08, 1.29, 1.85], [6.76, 8.38, 1.43], [8.82, 2.09, 10.84], [8.61, 9.41, 2.38], [3.57, 8.11, 2.37], [3.44, 2.22, 3.72], [7.64, 8.67, 3.74]], "N": [[1.96, 5.54, 4.77], [2.62, 6.46, 7.24], [4.46, 4.82, 5.74], [6.67, 1.43, 1.38], [5.44, 8.46, 9.66], [4.69, 6.2, 0.2], [0.49, 2.74, 4.77], [5.73, 4.02, 1.52], [6.71, 4.12, 7.33], [4.0, 1.7, 2.03], [3.7, 4.71, 2.71], [6.47, 9.65, 7.17], [8.62, 1.51, 3.73], [7.03, 5.91, 9.51], [6.06, 3.02, 9.95], [6.31, 10.91, 3.32], [9.84, 0.58, 9.08], [8.0, 6.46, 5.97], [5.4, 7.24, 6.81], [1.76, 9.51, 5.58], [10.86, 1.78, 7.2], [9.0, 3.57, 5.86], [4.61, 0.46, 10.46], [0.01, 7.17, 6.02], [6.54, 2.95, 4.91], [7.12, 0.44, 9.16], [4.57, 5.12, 8.61], [5.85, 6.74, 4.01], [8.08, 1.01, 6.57]], "Si": [[6.16, 4.48, 8.93], [5.56, 3.53, 6.17], [1.24, 6.01, 6.28], [4.07, 3.38, 1.59], [4.26, 5.93, 7.06], [8.07, 2.18, 5.15], [4.99, 5.6, 1.81], [3.37, 4.62, 4.41], [3.01, 0.44, 9.63], [10.95, 1.94, 9.0], [10.6, 3.18, 6.27], [2.31, 7.08, 8.85], [0.17, 8.88, 5.51], [6.06, 7.05, 10.49], [6.79, 2.99, 0.6], [9.66, 0.51, 7.29], [8.54, 10.59, 9.71], [9.47, 7.02, 6.83], [3.62, 5.42, 10.05], [5.26, 0.43, 1.81], [4.52, 9.62, 10.76], [6.73, 0.32, 7.45], [8.15, 4.84, 6.73], [6.57, 7.37, 5.45], [5.72, 1.38, 9.47], [5.28, 8.63, 7.87], [7.81, 0.71, 2.54]]}}, "density": {"method": "It's an input.", "g_per_cm3": 2.0}, "pressure": {"method": "The static pressure at that density, in r²SCAN+rVV10 by our DFT code.", "known_error": "It was within 1.5 GPa of VASP's in 19 films. It depends on the quench, and isn't a prediction of a deposited film's stress.", "gpa": -3.9}, "thermal_conductivity": {"method": "Calculated by the harmonic theory of Allen and Feldman, in r²SCAN+rVV10 without spin, by our plane-wave PAW DFT code. That relaxed the cell's atoms again at its volume, to 0.003 eV/Å, and found its force constants by perturbation theory, at 500 eV and the k-point (¼, ¼, ¼). They were interpolated to 4×4×4 wavevectors, with the long-ranged forces of the Born charges. A mode's diffusivity sums its couplings to the others by the heat flux, and we gave that sum's delta function a Gaussian's standard deviation of 1.9 meV, which is four spacings of the lower half of the modes. The modes have Bose–Einstein statistics, and the structure is frozen at every temperature. Anharmonicity, the long free paths of sound waves, any electrons' heat and a film's interfaces are left out.", "known_error": "It failed its check, and can read far too low. For 17 films of silicon nitride, silicon and carbon at room temperature, it gave a median 0.7 of the measured value, and 0.4 to 1.0 for eight in ten. It told them apart no better than one constant does. Hydrogenated silicon came out at a third of the measured value, and a bulk diamond-like carbon at under a tenth. Three carbon films read 0.8 to 1.5 at room temperature, and 0.4 to 0.9 at 100 K.", "cautions": ["Some of these results are doubtful; see the notes after them."], "at_300_k_w_per_m_k": 0.83, "along_x_y_and_z_at_300_k_w_per_m_k": [0.622, 1.13, 0.734], "by_temperature_w_per_m_k": {"100 K": 0.326, "150 K": 0.511, "200 K": 0.651, "250 K": 0.754, "300 K": 0.83, "400 K": 0.93, "500 K": 0.989, "600 K": 1.03}, "notes_on_the_results": {"cautions": ["In this cell, halving or doubling the Gaussian changes the value at 100 K by 12%."]}}, "dielectric_response": {"method": "Perturbation theory in r²SCAN+rVV10 by our DFT code, on a shifted 2×2×2 mesh, with the ions' part from the harmonic modes at Γ. One soft mode can dominate that part in a cell.", "known_error": "These weren't checked against measurements, and defect levels in a quenched cell's gap can inflate them. In 16 cells the electronic constant was a median 7% above that of a method in VASP, and the static one 11%.", "electronic_dielectric_constant": 3.97, "static_dielectric_constant": 6.08, "mean_born_charges_e": {"C": -0.47, "H": 0.09, "N": -2.24, "Si": 2.91}}, "notes_on_the_results": {"remarks": ["One melt gave no relaxation. The relaxation stalled."]}, "run_times": ["r²SCAN+rVV10 relaxation, perturbation theory with a field and Allen–Feldman sums in our DFT code (117 atoms): 598 s on 16 vCPUs (AMD EPYC)."]}